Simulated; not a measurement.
{"formula": "Sc8Ge3SiTe4", "space_group": "R-3m", "property": "electric field gradients and quadrupole couplings", "method": {"name": "r²SCAN", "program": "dft", "known_error": "In our tests on 74 crystals, 83 quadrupole couplings of various elements lay typically 10% from the measured ones, and within 25% four times in five, though small ones can be far off."}, "notes": ["The gradients are for atoms at rest. Vzz is the tensor's principal value of largest size. A coupling is the size of eQVzz/h, for the isotope's tabulated quadrupole moment Q (Stone, IAEA, INDC(NDS)-0833, 2021). A site's number counts its element's sites in the structure's order.", "Spin–orbit coupling is left out, which can move the gradients at and beside Te. In our tests it moved some heavy elements' by next to nothing, and Bi's in Bi₂Se₃ by over half."], "caution": "Some of these results are doubtful; see the notes after them.", "structure": {"cell": {"a": 8.013, "c": 20.133}, "sites": [["Sc", "6c", 0, 0, 0.239], ["Sc", "18h", 0.1663, 0.8337, 0.5722], ["Ge", "9d", 0.5, 0, 0.5], ["Si", "3b", 0, 0, 0.5], ["Te", "3a", 0, 0, 0], ["Te", "9e", 0.5, 0, 0]], "relaxed_in": "r²SCAN", "starting_structure": "a calculated one from the Alexandria database"}, "values": {"sites": {"Sc1": {"Vzz_1e21_V_per_m2": 0.2, "asymmetry": 0.0, "Vzz_axis": "along c", "isotope": "45Sc", "quadrupole_coupling_size_MHz": 1.09, "highest_NQR_line_MHz": 0.233}, "Sc2": {"Vzz_1e21_V_per_m2": 0.21, "asymmetry": 0.36, "Vzz_axis": "at 65° to its shortest bond (to Si)", "isotope": "45Sc", "quadrupole_coupling_size_MHz": 1.12, "highest_NQR_line_MHz": 0.238}, "Ge": {"Vzz_1e21_V_per_m2": null}, "Si": {"Vzz_1e21_V_per_m2": 0.05, "asymmetry": 0.0}, "Te1": {"Vzz_1e21_V_per_m2": 2.11, "asymmetry": 0.0}, "Te2": {"Vzz_1e21_V_per_m2": 2.33, "asymmetry": 0.12}}}, "ground_state": {"method": "r²SCAN", "program": "dft", "energy_above_hull_meV_per_atom": 29, "magnetic_order": "none"}, "notes_on_the_results": {"notes": ["In 10²¹ V/m², Vzz comes out as +0.22 (asymmetry 0.96) at Ge. That isn't given as a value, since it changes much with the k-points.", "At Si, Te1 and Te2, a coarser mesh of k-points may change the gradient by up to a quarter, or by 0.04 × 10²¹ V/m² where it is small.", "Where the asymmetry is near 1, Vzz's sign and axis say little."]}, "run_times": {"this_property": ["r²SCAN single point with electric field gradients (16 atoms, 8×8×8 k-mesh): 17 s on 16 vCPUs (AMD EPYC).", "r²SCAN single point with electric field gradients (16 atoms, 6×6×6 k-mesh): 29 s on 4 vCPUs (AMD EPYC).", "Together these used 6.5 vCPU-minutes."]}}